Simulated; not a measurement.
{"formula": "Bi2ZnCoO6", "space_group": "R3", "property": "a calculation that gave no result", "of": {"calculation": "the phonons' Boltzmann equation", "settings": {"functional": "r2SCAN+U", "temperature": 300, "grain": 100}}, "method": {"name": "the phonons' Boltzmann equation, for the crystal as relaxed in r²SCAN+U (U = 2.3 eV on Co)", "program": "dft"}, "notes": ["The remaining notes are on the crystal's structure and ground state.", "r²SCAN+U can choose the wrong magnetic order, or give one to a crystal that really has none."], "caution": "The crystal's structure or ground state is in some doubt; see the notes after the results.", "structure": {"cell": {"a": 5.473, "c": 13.743}, "sites": [["Bi", "3a", 0, 0, 0], ["Bi", "3a", 0, 0, 0.4871], ["Zn", "3a", 0, 0, 0.222], ["Co", "3a", 0, 0, 0.707], ["O", "9b", -0.0025, 0.4235, 0.4464], ["O", "9b", 0.091, 0.7245, 0.2866]], "relaxed_in": "r²SCAN+U (U = 2.3 eV on Co)", "starting_structure": "a calculated one from the Alexandria database"}, "ground_state": {"method": "r²SCAN+U", "program": "dft", "energy_above_hull_meV_per_atom": 114, "magnetic_order": "antiferromagnetic"}, "notes_on_the_results": {"notes": ["The conductivity isn't settled, since in 2 of the first 2 pairs of displaced supercells the electrons settled with other magnetic moments than the crystal's at rest.", "The remaining notes are on the crystal's structure and ground state.", "Where a spin is spread over several atoms, as here, the gap in r²SCAN+U was mostly from a tenth to nearly all of HSE06's in our tests."]}, "run_times": {"this_calculation": ["Drawing of randomly displaced supercells: 2 s on 4 vCPUs (AMD EPYC).", "r²SCAN+U single point, 4 runs (spin-polarised): from 1.8 min (60 atoms, 3×3×3 k-mesh) to 3.6 min (100 atoms, 18 k-points) on 16 vCPUs (AMD EPYC), summing to 10 min.", "Together these used 2.8 vCPU-hours."]}}